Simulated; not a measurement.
{"formula": "NiSnF6", "space_group": "C2/m", "property": "band gap", "method": {"name": "HSE06, without phonons or spin–orbit coupling, but for the values that name the coupling", "program": "dft", "known_error": "In our tests on 44 magnetic insulators of 3d metals, HSE06 missed the measured gap, mostly an edge of absorption, by 0.7 eV on average, and was usually too wide."}, "notes": ["Whether the gap is direct is judged in the zone of the magnetic cell, which is twice as large as the crystal's primitive cell and folds its bands.", "Excitations within a partly filled d shell can absorb light far below this gap.", "That is with the moments along c, and is only an estimate, since a magnet's band edges may be other states in the two methods.", "The remaining notes are on the crystal's structure and ground state.", "r²SCAN+U can choose the wrong magnetic order, or give one to a crystal that really has none."], "caution": "The crystal's structure or ground state is in some doubt; see the notes after the results.", "values": {"band_gap_eV": 5.37, "gap_type": "indirect, but nearly direct", "least_direct_gap_eV": 5.4, "band_gap_with_spin_orbit_eV": 5.35, "sizes_of_the_largest_moments_within_atomic_spheres_μB": {"Ni": 1.77}}, "structure": {"cell": {"a": 9.22, "b": 5.598, "c": 5.304, "beta": 125.11}, "sites": [["Ni", "2a", 0, 0, 0], ["Sn", "2d", 0, 0.5, 0.5], ["F", "4i", 0.2523, 0, 0.1313], ["F", "8j", 0.0603, 0.2518, 0.3119]], "relaxed_in": "r²SCAN+U (U = 2.4 eV on Ni)", "starting_structure": "a calculated one from the Alexandria database"}, "ground_state": {"method": "r²SCAN+U", "program": "dft", "energy_above_hull_meV_per_atom": 12, "band_gap_eV": 4.44, "band_gap_with_spin_orbit_eV": 4.42, "magnetic_order": "antiferromagnetic"}, "notes_on_the_results": {"notes": ["The gap with spin–orbit coupling is HSE06's, less the 0.02 eV that the coupling takes from the gap in r²SCAN+U on this structure.", "The remaining notes are on the crystal's structure and ground state.", "The crystal lies 12 meV per atom above another structure of this formula, one from the Materials Project in space group R-3."]}, "run_times": {"this_property": ["HSE06 single point with band energies (16 atoms, 24 k-points, bands at 5 k-points, spin-polarised): 36 s on 16 vCPUs (AMD EPYC)."]}}